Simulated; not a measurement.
{"formula": "V6CN3", "space_group": "R3", "property": "orbital make-up of the electronic states", "method": {"name": "r²SCAN, with Löwdin's projections of the states", "program": "our DFT code", "known_error": "In our tests on 61 crystals, our DFT code and VASP agreed within 0.05 eV on a centre and 1 point on a share nine times in ten, but another choice of orbitals often changes a share by 10 to 60% of itself, and typically moves a centre by 0.1 eV, or by 0.3 for an early metal's d and 0.7 for a metal's p."}, "notes": ["Our DFT code projects the states on free atoms' orbitals, made orthogonal by Löwdin's method, and our own script averages over energy, so counts and shares are approximate.", "A shell's centre is the mean energy of the middle 80% of its filled states, over all its element's atoms, and its marks are the means around their 10% and 90% points. Its count includes its share of the bonds, so a formally empty shell has one too.", "What a shell has below the lowest energy that is counted, as in the 2s bands of N, O and F, is left out, so its count can be short.", "Energies are from the Fermi level, and states are counted down to −12 eV. A shell may have gaps between its marks, so its centre is a mean and needn't be a level. Weight in a distant band can pull a mark far out, and the centre too.", "Densities of states are of both spins, and are converged to about 5%, except beside narrow peaks and in dips. Those at the Fermi level are averaged over about 0.1 eV, so beside a steep edge they take in its tail.", "The rest of the states lies in shells that aren't named, such as most elements' outer s, or in no orbital, as between the atoms. Most metals' empty p shells aren't projected on, so their neighbours' counts and shares take in part of that weight."], "values": {"filled_shells": {"V 3d": {"electrons_per_atom": 3.7, "centre_eV": -2.79, "lower_mark_eV": -6.7, "upper_mark_eV": -0.5}, "C 2p": {"electrons_per_atom": 3.3, "centre_eV": -4.75, "lower_mark_eV": -6.8, "upper_mark_eV": -3.3}, "N 2p": {"electrons_per_atom": 4.1, "centre_eV": -6.33, "lower_mark_eV": -7.6, "upper_mark_eV": -4.3}}, "states_at_the_fermi_level_per_eV_per_atom": 0.43, "mean_states_per_eV_per_atom_in_ranges_from_the_fermi_level": {"−1.5 to 0 eV": 0.53, "−0.3 to 0 eV": 0.31, "0 to 0.3 eV": 0.74, "0 to 1.5 eV": 0.96}, "shares_at_the_fermi_level_percent": {"V 3d": 93, "N 2p": 4, "C 2p": 1, "the rest": 3}, "states_at_the_fermi_level_per_eV_per_atom_of_its_element": {"V 3d": 0.66, "C 2p": 0.048, "N 2p": 0.051}}, "structure": {"cell": {"a": 4.917, "c": 14.075}, "sites": [["V", "9b", 0.0027, 0.6786, 0], ["V", "9b", 0.0025, 0.3211, 0.5001], ["C", "3a", 0, 0, 0.0929], ["N", "3a", 0, 0, 0.4077], ["N", "3a", 0, 0, 0.5931], ["N", "3a", 0, 0, 0.9076]], "relaxed_in": "r²SCAN", "starting_structure": "a calculated one from the Alexandria database"}, "ground_state": {"method": "r²SCAN", "program": "our DFT code", "energy_above_hull_meV_per_atom": 46, "magnetic_order": "none"}, "notes_on_the_results": {"notes": ["Within 1.5 eV of the Fermi level the density of states, per eV and atom and averaged over about 0.1 eV, is highest (1.31) at +1.25 eV. Within 1.5 eV of the Fermi level it is lowest (0.28) at −0.20 eV."]}, "run_times": {"this_property": ["Our DFT code, r²SCAN single point with density of states (10 atoms, 9×9×9 k-mesh, 16×16×16 k-mesh for the density of states): 41 s on 16 vCPUs (AMD EPYC)."]}}